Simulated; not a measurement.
{"formula": "Cs2ReI4Br2", "space_group": "C2/m", "property": "magnetic ground state among collinear orders", "method": {"name": "r²SCAN+rVV10", "program": "dft", "known_error": "On insulators without a U in our tests, it told rightly whether a magnet has a net moment or is an antiferromagnet in 124 of 135, missed measured ordered moments by 0.4 μB on average, and gave an order to 9 of 22 that really have none. Its competing phases and elements may have used any of our builds. Put on one zero, their energies agreed within 0.13 meV per atom in nine of ten, but about one magnetic run in fifty ended in another state."}, "notes": ["The moments are spins alone, and a site's is that within a sphere whose radius is about 0.4 of its atom's shortest bond. That holds only a third to three quarters of a 4d or 5d ion's spin.", "The values with spin–orbit coupling rest on a further run, with no atom moved and the spins started along c. All the others leave it out.", "Without a U, the gap in r²SCAN+rVV10 of a compound with moments on an open d shell can be several times too narrow.", "With spin–orbit coupling a gap in r²SCAN+rVV10 is usually too narrow, so it needn't be nearer the real one than the gap without.", "The magnetic orders were compared without spin–orbit coupling, which is strong on Re, and can change which is lowest."], "caution": "Some of these results are doubtful; see the notes after them.", "values": {"magnetic_order": "antiferromagnetic", "kind_of_order_is_decided_in_this_method": true, "net_moment_μB_per_formula_unit": 0.0, "site_moments_μB": {"Re": [1.94, -1.94], "Br": [0.05, -0.05]}, "with_spin_orbit": {"sizes_of_spin_moments_μB": {"Re": 1.89}}, "without_it_on_the_same_k_points": {"sizes_of_spin_moments_μB": {"Re": 1.94}}, "list_of_orders": [{"order": "the ground state's order (spins opposed in all of the Re–Re pairs at 6.80 Å and 2/3 at 7.87 Å)", "energy_meV_per_magnetic_atom": -13.6}, {"order": "spins opposed in none of the Re–Re pairs at 6.80 Å and 2/3 at 7.87 Å", "energy_meV_per_magnetic_atom": -8.4}, {"order": "spins opposed in all of the Re–Re pairs at 6.80 Å and none at 7.87 Å", "energy_meV_per_magnetic_atom": -5.0}, {"order": "parallel spins", "energy_meV_per_magnetic_atom": 0}]}, "structure": {"cell": {"a": 13.652, "b": 7.847, "c": 6.794, "beta": 105.48}, "sites": [["Cs", "4i", 0.3559, 0, 0.2196], ["Re", "2a", 0, 0, 0], ["I", "8j", 0.1105, 0.2449, 0.2518], ["Br", "4i", 0.1274, 0, 0.7927]], "relaxed_in": "r²SCAN+rVV10", "starting_structure": "a calculated one from the Alexandria database"}, "ground_state": {"method": "r²SCAN+rVV10", "program": "dft", "energy_above_hull_meV_per_atom": 40}, "notes_on_the_results": {"notes": ["By their coarse meshes of k-points, the list's energies can be several meV off.", "Spins are opposed in all of the Re–Re pairs at 6.79 Å and in all at 7.85 Å. The spins form alternating (1 1 −1) layers, 5.1 Å apart. With its spins parallel, the net moment is 3.00 μB per formula unit, which counts the spin outside the spheres too.", "This is the lowest state found from 11 collinear starts. The list's distances and energies, per Re, are from rougher runs with fewer k-points, on the structure relaxed from parallel spins. With the two compared states relaxed and with the full k-points, this state lies 13.9 meV per Re below parallel spins. The list leaves out the state without moments, which lies at +1268."]}}